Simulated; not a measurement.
{"formula": "NiPd2", "space_group": "C2/m", "property": "band gap", "method": {"name": "HSE06, without phonons or spin–orbit coupling", "program": "dft", "known_error": "In our tests HSE06 closed several narrow gaps, of up to 0.3 eV, and an optical one of 0.75 eV. A zero can also be false where the real crystal has a lower symmetry."}, "notes": ["The remaining notes are on the crystal's structure and ground state.", "r²SCAN can give a metal moments that are too large, or that the real one lacks, and can choose the wrong order."], "caution": "The crystal's structure or ground state is in some doubt; see the notes after the results.", "structure": {"cell": {"a": 10.222, "b": 2.722, "c": 6.225, "beta": 106.81}, "sites": [["Ni", "4i", 0.1442, 0, 0.028], ["Pd", "4i", 0.195, 0, 0.6495], ["Pd", "4i", 0.4753, 0, 0.7199]], "relaxed_in": "r²SCAN", "starting_structure": "a calculated one from the Alexandria database"}, "values": {"band_gap_eV": 0.0}, "ground_state": {"method": "r²SCAN", "program": "dft", "energy_above_hull_meV_per_atom": 30, "band_gap_eV": 0.0, "magnetic_order": "ferromagnetic"}, "notes_on_the_results": {"notes": ["Neither spin has a gap at the Fermi level in HSE06.", "The remaining notes are on the crystal's structure and ground state.", "Another structure of this formula, one from Alexandria in space group I4/mmm, lies 26 meV per atom below the crystal."]}, "run_times": {"this_property": ["HSE06 single point with band energies (6 atoms, 225 k-points, bands at 15 k-points, spin-polarised): 57 s on 16 vCPUs (AMD EPYC).", "HSE06 single point (6 atoms, 225 k-points, spin-polarised): 28 s on 16 vCPUs (AMD EPYC).", "Together these used 23 vCPU-minutes."]}}